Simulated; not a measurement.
{"formula": "KBOF2", "space_group": "P2_1/c", "property": "point defect", "of": {"defect": "O vacancy", "site": ["O", "4e", 0.1414, 0.2386, 0.6256]}, "method": {"name": "r²SCAN supercell at one k-point, searched from several starting structures in PBEsol, corrected for its size, and set against HSE06's band edges", "program": "VASP 6.6.1, with our DFT code for the band edges and the permittivity, and pydefect 0.10.1 for the correction", "known_error": "Seven anion vacancies' levels were 0.6 eV from measured ones on average; formation energies were 0.5 eV off for Schottky and Frenkel pairs, nearly all in halides, and a like calculation of neutral oxygen vacancies was 0.8 eV off."}, "notes": ["Charges from +2 to 0 were calculated, in a supercell of 120 atoms whose images lie 11.9 Å apart. There, at one mean-value k-point, away from Γ, VASP relaxed nine defect structures with PBEsol, and then, with r²SCAN, the best at each charge that the defect held. A relaxation stops, often at its first step in the second functional, once it is predicted to gain under 4 meV more in the first or 8 meV in the second, and that gain is counted. One that runs out of steps may have up to 50 meV left. The size correction (after Kumagai and Oba) uses a static permittivity of 4.8 to 5.6 by axis. Of three sites it is on the one that is lowest at a charge of +2, by 0.00 and 0.09 eV in PBEsol. Its other charges were started only there, and on another site its levels may differ.", "The remaining notes are on the crystal's structure and ground state.", "The gap in r²SCAN is typically 20 to 30% too narrow, by our tests."], "caution": "Some of these results are doubtful; see the notes after them.", "values": {"host_band_gap_eV": 8.11, "stable_charges": [2, 0], "further_charges_may_be_stable": true, "transition_levels": [{"charges": "+2/0", "above_valence_band_eV": 3.25, "below_conduction_band_eV": 4.86}], "formation_energy_with_fermi_level_at_valence_band_top_eV": {"+2": -5.05, "+1": -1.65, "0": 1.44}, "formation_energy_with_fermi_level_in_mid_gap_eV": 1.44, "growth_for_these_energies": {"favours_the_defect": "most", "chemical_potentials_from_elements_at_0_K_eV": {"O": -4.46}, "in_equilibrium_with": ["solid KF from the Materials Project", "solid KBF₄ from the Materials Project", "solid B₆O from the Materials Project"]}, "opposite_growth": {"chemical_potentials_from_elements_at_0_K_eV": {"O": -1.1}, "in_equilibrium_with": ["O₂ gas at 1000 K and 1 bar"], "adds_to_formation_energy_eV": 3.36}, "capture_of_a_carrier": {"charge_before": 2, "captures": "electron", "zero_phonon_line_eV": 4.71, "relaxation_energy_eV": 3.03, "mean_phonon_energy_meV": 49, "huang_rhys_factor": 62.2, "classical_barrier_to_nonradiative_capture_eV": 0.23, "emission_peak_if_radiative_eV": 1.68, "emission_width_at_300_K_eV": 1.05}}, "structure": {"cell": {"a": 9.732, "b": 6.919, "c": 15.077, "beta": 128.7}, "sites": [["K", "4e", 0.1039, 0.0928, 0.431], ["K", "4e", 0.2852, 0.5664, 0.5823], ["K", "4e", 0.347, 0.7163, 0.8527], ["B", "4e", 0.0844, 0.1476, 0.1762], ["B", "4e", 0.2859, 0.1079, 0.6913], ["B", "4e", 0.346, 0.2332, 0.8654], ["O", "4e", 0.1414, 0.2386, 0.6256], ["O", "4e", 0.1999, 0.1392, 0.2967], ["O", "4e", 0.3576, 0.0828, 0.8062], ["F", "4e", 0.051, 0.549, 0.6313], ["F", "4e", 0.0896, 0.7152, 0.3665], ["F", "4e", 0.2292, 0.5818, 0.1357], ["F", "4e", 0.3431, 0.1514, 0.9531], ["F", "4e", 0.421, 0.1662, 0.6827], ["F", "4e", 0.4902, 0.6547, 0.0692]], "relaxed_in": "r²SCAN", "starting_structure": "a measured one from the Crystallography Open Database"}, "ground_state": {"method": "r²SCAN", "program": "our DFT code", "energy_above_hull_meV_per_atom": 0, "magnetic_order": "none"}, "notes_on_the_results": {"notes": ["Aligned by the mean electrostatic potential, HSE06's valence-band top lies 0.93 eV below r²SCAN's, and its conduction-band bottom 0.23 eV above r²SCAN's, whose gap is 6.96 eV with the supercell's settings. Unless it is said below, a deep level stays put while those edges move, so its depth changes by that edge's shift.", "The level (+2/0) takes more than one electron at once (negative U), and there the charge +1 lies 0.15 eV higher.", "At a charge of +2, its 2 nearest B (at first 1.43 Å away) move by 0.2 to 0.5 Å outwards. At a charge of 0, its 2 nearest B (at first 1.43 Å away) move about 0.3 Å inwards.", "At a charge of +2 the defect can capture an electron from the conduction-band bottom, which frees 4.71 eV. The atoms then move, by 7.2 amu^½ Å in mass-weighted distance, and give 3.03 eV to phonons, so the emission peaks at 1.68 eV. Of that relaxation, 0.53 eV is the correction for the cell's size, mostly for the ions' polarisation beyond it. The motion and its forces are only those within the cell. By the forces that set off that motion, the phonons' mean energy is 49 meV, and so the Huang–Rhys factor is 62. That makes the band 0.91 eV wide at half its height in the cold, and 1.05 eV at 300 K. The two states' parabolas cross 0.23 eV up, which is the classical barrier to capture without light. Any error in HSE06's gap passes into these energies. This capture is at the level (+2/+1), 3.40 eV above the valence-band top and 4.71 eV below the conduction-band bottom. That isn't among the levels above, since the state at a charge of +1 misses being stable by 0.15 eV where it comes nearest. In that state, with one unpaired electron and 56% of the atoms' spin on two B, its 2 nearest B (at first 1.43 Å away) move about 0.1 Å inwards. Stiff modes rule the phonons' mean energy, so the Huang–Rhys factor is a lower bound. In our tests in GaN, this method's emission peaks were 0.15 to 0.9 eV too low.", "No run was made at a negative charge, since the search stops where PBEsol shows no level of the defect's own for more electrons, so such a state isn't ruled out.", "With the Fermi level at the valence-band top, F on O's site and a distant vacancy of F together cost 1.9 eV less, so there this vacancy may turn into such a pair.", "F₂ and O₂ are taken as no richer than at 1000 K and 1 bar, and all else is at 0 K. With the Fermi level less than 2.53 eV above the valence-band top its energy is below zero, so it would form until it had pushed the Fermi level back.", "HSE06 often makes so wide a gap too narrow, by a few tenths of an eV or, in the widest, by over 2 eV, so levels may lie further from one edge or both than is given, and one just inside the true gap may be missed. The edges' error also passes into the formation energies of charged states, and of those with a shallow or localised carrier."]}, "run_times": {"this_property": ["Our DFT code, r²SCAN single point (60 atoms, 12 k-points): 32 s on 4 vCPUs (Intel Xeon Platinum 8375C).", "Our DFT code, HSE06 single point (60 atoms, 8 k-points): 3.5 min on 32 vCPUs (Intel Xeon).", "Our DFT code, r²SCAN single point with band energies (60 atoms, 45 k-points, bands at 4 k-points): 18 s on 16 vCPUs (Intel Xeon).", "Our DFT code, r²SCAN DFPT Γ-point phonons, permittivity and Born charges with their ground state (60 atoms, 12 k-points, further k-points of its own for the field's response): 9 s on one H100 GPU.", "pydefect, finite-size charge corrections, 10 runs: 2 to 4 s each on 4 vCPUs (AMD EPYC), summing to 27 s.", "Its runs, timed or not, include those on the perfect crystal, and any on an element, but not those behind its hull of competing phases."]}}